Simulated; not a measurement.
{"formula": "Y4O4Te3", "space_group": "Amm2", "property": "electronic permittivity and Born charges", "method": {"name": "HSE06 perturbation theory, with the ions held, on the structure from r²SCAN", "program": "dft", "known_error": "In our tests of HSE06 on 19 crystals without moments, the electronic permittivity was typically 2% from the measured one, and at worst 35% too low."}, "notes": ["The structure's stability wasn't tested in HSE06.", "The values leave out spin–orbit coupling."], "caution": "Some of these results are doubtful; see the notes after them.", "values": {"electronic_permittivity": null, "refractive_index": null, "principal_refractive_indices": null, "birefringence": null, "reflectance_below_the_gap": null, "electronic_polarisability_Å3_per_formula_unit": null, "electronic_permittivity_tensor": null, "born_charges_e": null}, "structure": {"cell": {"a": 8.764, "b": 3.943, "c": 12.937}, "sites": [["Y", "2a", 0, 0, 0], ["Y", "2b", 0.5, 0, 0.0174], ["Y", "4c", 0.2391, 0, 0.6583], ["O", "2a", 0, 0, 0.5751], ["O", "2b", 0.5, 0, 0.6037], ["O", "4c", 0.245, 0, 0.0743], ["Te", "2a", 0, 0, 0.2959], ["Te", "4c", 0.3409, 0, 0.3462]], "relaxed_in": "r²SCAN", "starting_structure": "a calculated one from the Alexandria database"}, "ground_state": {"method": "r²SCAN", "program": "dft", "energy_above_hull_meV_per_atom": 105, "magnetic_order": "none"}, "notes_on_the_results": {"notes": ["The numbers that follow are only as calculated, and are too unsure to count as results. The response to a field didn't converge with the k-points of our usual mesh, and no finer one was run. The DFT code puts the error of ε∞ at 0.74.", "Electronic permittivity ε∞, with the ions held: 19.62 along a, 6.33 along b and 5.34 along c, with a mean of 10.43. Well below the gap and above the vibrations, the mean gives a refractive index of 3.229, and the birefringence is 2.119.", "Born charges in e, as means over directions, with their range over an element's sites: Y +3.99 to +4.48, O −2.94 to −2.89, Te −3.99 to −0.49.", "Where the gap without exact exchange is narrow or closed, as it is here, HSE06's electronic permittivity can be far off.", "The remaining notes are on the crystal's structure and ground state.", "At its size, the gap in r²SCAN is typically 20 to 40% too narrow, by our tests, and can be under half the real one."]}, "run_times": {"this_property": ["HSE06 single point (11 atoms, 48 k-points): 34 s on 16 vCPUs (Intel Xeon).", "HSE06 DFPT permittivity and Born charges with their ground state (11 atoms, 48 k-points, 1,600-point k-mesh for the field's response in a reduced basis, 12-point k-mesh for the exact exchange in that response): 49 min on 32 vCPUs (Intel Xeon).", "Together these used 26 vCPU-hours."]}}